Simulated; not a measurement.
{"formula": "Ni6ZnSn", "space_group": "P-6m2", "property": "magnetic moments under pressure", "method": {"name": "r²SCAN, from cells of slightly less and more volume with the shape and atoms relaxed, at 0 K", "program": "dft", "known_error": "In our tests of r²SCAN on three strongly magnetic metals, the net moment's fall with pressure was within 12% of the measured one in two of them, but three times too small in YFe₂, and in 29 crystals whose d ln m/d ln V was 1 or more, another meta-GGA found no magnetic order in half, and typically differed by a factor of two in the rest."}, "notes": ["The values leave out spin–orbit coupling."], "caution": "The crystal's structure or ground state is in some doubt; see the notes after the results.", "structure": {"cell": {"a": 5.161, "c": 4.113}, "sites": [["Ni", "3j", 0.509, 0.491, 0], ["Ni", "3k", 0.8311, 0.1689, 0.5], ["Zn", "1a", 0, 0, 0], ["Sn", "1d", "1/3", "2/3", 0.5]], "relaxed_in": "r²SCAN", "starting_structure": "a calculated one from the Alexandria database"}, "values": {"log_moment_slope_with_log_volume": 2.05, "hydrostatic_bulk_modulus_GPa": 183}, "ground_state": {"method": "r²SCAN", "program": "dft", "energy_above_hull_meV_per_atom": 33, "magnetic_order": "antiferromagnetic", "kind_of_order_is_decided_in_this_method": false}, "notes_on_the_results": {"notes": ["With 2% less and more volume (steps of 0.02 in ln V), and the shape and atoms relaxed, in the same magnetic order, the pressure changes by +3.85 and −3.49 GPa, which is a bulk modulus of 183 GPa. Each 1% of volume changes a by 0.34% and c by 0.31%.", "The integral of the spin density's size, which is 0.34 μB per atom, changes by −4.10% when squeezed and by +4.10% when stretched, so d ln m/d ln V is 2.05.", "The remaining notes are on the crystal's structure and ground state.", "The magnetic order is undecided, since the lowest states are too close to rank with confidence. DFT often gives a metal weak moments that the real one lacks, so this one's may not be real.", "In its magnetic order, a distortion strains the crystal by up to 0.3% and shifts atoms by up to 0.01 Å, which is averaged out in the structure that is given."]}, "run_times": {"this_property": ["r²SCAN relaxation in a fixed cell, 8 runs (16 atoms, 448 k-points, spin-polarised): from 34 s (2 steps) to 77 s (3 steps) on 16 vCPUs (AMD EPYC), summing to 7.2 min."]}}